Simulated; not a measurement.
{"formula": "FePaTcO6", "space_group": "P-31c", "property": "effective masses", "method": {"name": "r²SCAN+U without spin–orbit coupling or phonons, as the bare bands' conductivity masses, averaged over each edge's carriers at 300 K", "program": "The DFT code and BoltzTraP2 26.3.1"}, "notes": ["A carrier's mass is the harmonic mean over directions.", "The distance to the next band is the least at one k-point, among the states within 0.1 eV of the edge.", "A density-of-states mass is that of one band with both spins which would hold as many carriers.", "The moments are held in their order, which a real crystal may have lost at 300 K. Another order, even of nearly the same energy, can halve or double a heavy mass.", "These masses can depend strongly on the U, and with the same U two codes differed by a quarter in one of our tests. Real carriers in such a crystal may hop as small polarons, which are left out.", "In reality an actinide's 5f bands are much changed by spin–orbit coupling and by correlation, which are left out, so the figures for any edge that is made of them are only a rough guide.", "Coordinates of k are in the reciprocal axes of the conventional cell.", "The remaining notes are on the crystal's structure and ground state.", "Few compounds of Pa have been made, so a missing competing phase is likelier than usual.", "r²SCAN+U can choose the wrong magnetic order, or give one to a crystal that really has none."], "caution": "Some of these results are doubtful; see the notes after them.", "structure": {"cell": {"a": 5.349, "c": 8.702}, "sites": [["Fe", "2b", 0, 0, 0], ["Pa", "2c", "1/3", "2/3", 0.25], ["Tc", "2d", "2/3", "1/3", 0.25], ["O", "12i", 0.0251, 0.3419, 0.6261]], "relaxed_in": "r²SCAN+U (U = 2.5 eV on Fe)", "starting_structure": "a calculated one from the Alexandria database"}, "values": {"electron_mass_mₑ": 2.3, "electron_masses_by_direction_mₑ": {"in the ab plane": 1.8, "along c": 4.3}, "electron_density_of_states_mass_mₑ": 2.4, "effective_density_of_conduction_states_at_300_K_per_cm3": 9.2e+19, "conduction_bottom_at": "near k = (0.33, 0.33, 0.37)", "distance_to_the_next_conduction_band_of_its_spin_eV": 0.03, "distance_to_the_conduction_bottom_of_the_other_spin_eV": 0.19, "hole_mass_mₑ": 4.7, "hole_masses_by_direction_mₑ": {"in the ab plane": 6.8, "along c": 2.9}, "hole_density_of_states_mass_mₑ": 6.6, "effective_density_of_valence_states_at_300_K_per_cm3": 4.2e+20, "valence_top_at": "near k = (0.56, −0.28, 0.26)", "distance_to_the_next_valence_band_of_its_spin_eV": 0.0, "distance_to_the_valence_top_of_the_other_spin_eV": 1.13}, "ground_state": {"method": "r²SCAN+U", "program": "dft", "energy_above_hull_meV_per_atom": 151, "magnetic_order": "ferrimagnetic"}, "notes_on_the_results": {"notes": ["HSE06 puts the conduction bottom at Γ, so the electrons' masses may differ from these.", "The gap of these bands, 1.22 eV, is well under HSE06's, 2.35, but HSE06 can overstate the gaps of such compounds, so either may be the nearer.", "The remaining notes are on the crystal's structure and ground state.", "The crystal has moments on Tc, which has no U, and in our tests on such compounds the gap in r²SCAN+U was typically a third of HSE06's."], "on_the_method": {"known_error": "We have no test on magnets or on bands as narrow as its holes', whose masses depend strongly on the functional and the U, and whose real carriers often hop as small polarons."}}, "run_times": {"this_property": ["r²SCAN+U single point with band energies, 6 runs (18 atoms, 245 k-points, spin-polarised): from 23 s (bands at 2 k-points) to 2.0 min (bands at 320 k-points) on 16 vCPUs (Intel Xeon), summing to 6.5 min.", "BoltzTraP2, band interpolation and Boltzmann transport (18 atoms, 15 bands, 393 irreducible k-points): 9 s on 4 vCPUs (Intel Xeon).", "Together these used 1.7 vCPU-hours."]}}